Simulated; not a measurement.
{"material": "amorphous Si₀.₆Ca₀.₄O₁.₆ on Si₃Ge", "family": "amorphous insulators on silicon, germanium and other cubic channels", "design": {"channel": "Si3Ge", "host": "Si", "guest": "Ca", "share": 0.4, "nitrogen": 0}, "what": "band alignment of amorphous Si₀.₆Ca₀.₄O₁.₆ and Si₃Ge(001), as the mean of 10 stacks", "method": "A stack is periodic, with two abrupt interfaces on Si₃Ge(001), and has no native oxide, interlayer, hydrogen or fixed charge. The insulator has just enough extra anions to take the electrons of the faces' cut bonds. The channel is an unstrained, ordered cell of eight atoms, and not a random alloy. The insulator was melted and quenched between the faces by the learned potential PET-MAD, with every mass set to 25 u, under restraints that keep the channel whole, its back bonds free of anions, the anions apart and the film unpolarised. Then r²SCAN relaxed it for up to about eight steps at one k-point, with the channel's inner planes held, and lined up the two sides by the potentials at their atoms. The insulator's edges are medians over 6 cells of the glass alone, which PET-MAD quenched and r²SCAN relaxed. They are from PBE0 with 1/ε∞ of exact exchange, in one snapshot of PET-MAD's zero-point and 300 K vibrations. The channel's edges are HSE06's at r²SCAN's lattice, with the valence edge raised as spin–orbit coupling raises r²SCAN's. The code is our DFT code, but for the channel's lattice and spin–orbit shift and the glass's ε∞, which are VASP's. The optical permittivity is from r²SCAN in VASP.", "check_against_measurements": {"summary": "This method failed its check, against internal photoemission from one group on 12 channels and photoemission from seven groups on silicon. Between channels, a change in the insulator's conduction edge over the channel's valence edge was 0.68 eV off (root mean square), where 0.5 was allowed and predicting no change gives 0.70. A change of insulator was 0.69 eV off for electrons, against 0.64, and 0.87 for holes, against 0.92. Without silica, both were about twice as far off as predicting no change. Against internal photoemission, the conduction edges of insulators other than silica lay 0.5 eV too low on silicon, on average, and 0.5 eV too high on germanium. Barriers for holes were 0.7 eV too high on average, and Al₂O₃'s and HfO₂'s on silicon 0.9 to 2.3 eV too high. Nine of the alloy channels weren't compared, SiGe among them. The channel's gap, which the barrier for electrons subtracts, is unchecked, as are the density, the permittivity and the bonds.", "properties": {}}, "caveats": ["The potential feels no long-range field, and it sets where the ions near the interface end up, and so the interface's dipole. Melting eight pairs again in r²SCAN moved their mean barriers by up to 0.7 eV, and the standard errors leave that out.", "A stack has a gap if r²SCAN gives it over 0.3 eV at its one k-point. The others are averaged in, and the mean is unsound if they are the majority.", "By our own rule, a cell is partly crystallised if its cations' strongest Bragg peak is over half a perfect crystal's. Glassy ones have 0.15 to 0.4 of it, and some lie between.", "The hybrid's gaps of these glasses can miss those of real films by about 2 eV either way. Silica's is 9.9 eV against a measured 8.9 (Afanas'ev and Stesmans, 2000)."], "against_photoemission": "This very pair wasn't compared. In the check's Si₀.₆Hf₀.₄O₂ on Si, the insulator's conduction edge over the channel's valence edge is 0.28 eV above one group's measured value, and the barrier for holes is 1.22 eV above one group's measured value. In the check's SiO₂ on Si, the insulator's conduction edge over the channel's valence edge is 0.11 eV below the median of 3 series of measurements (whose values span 0.2 eV), and the barrier for holes is 1.13 eV above the median of 5 series of measurements (whose values span 0.5 eV). This design may miss by another amount.", "percent_of_stacks_with_a_gap": 90.0, "channel_gap_ev": 0.915, "values": {"electron_barrier_ev": 2.541, "hole_barrier_ev": 4.429, "insulator_gap_ev": 7.885, "density_g_cm3": 2.568, "optical_permittivity": 2.46}, "standard_errors_of_sampling": {"electron_barrier_ev": 0.244, "hole_barrier_ev": 0.25, "insulator_gap_ev": 0.069, "density_g_cm3": 0.016, "optical_permittivity": 0.011}, "standard_deviation_between_stacks_ev": 0.758, "with_the_glass_edges_from": {"r2scan": {"electron_barrier_ev": 1.546, "hole_barrier_ev": 2.342}, "hse06": {"electron_barrier_ev": 1.817, "hole_barrier_ev": 3.142}, "dielectric_dependent_pbe0_at_rest": {"electron_barrier_ev": 2.651, "hole_barrier_ev": 4.599}}, "partly_crystallised_but_counted_with_the_rest": {"stacks": "0 of 10", "cells_of_the_glass": "0 of 6"}, "definitions": "The barrier for holes is the channel's valence edge less the insulator's, and that for electrons is the insulator's conduction edge less the channel's. By our own rule, the glass's valence edge passes over one filled level for every 20 anions, which in oxides usually puts it 0.2 to 0.7 eV under the highest, and with nitrogen can put it further. Its conduction edge passes over up to as many empty levels that are spread over fewer than ten atoms.", "run_times": ["r²SCAN and HSE06 on the channel's crystal in our DFT code (8 atoms): 120 s on 16 vCPUs (Intel Xeon).", "melt, quench and vibrations of the glass with PET-MAD, 6 runs (117 atoms): 1,856 to 2,880 s each on 4 vCPUs (AMD EPYC).", "r²SCAN relaxation of the glass in our DFT code, 6 runs (117 atoms): 149 to 402 s each on 16 vCPUs (AMD EPYC).", "levels of the glass in our DFT code, once with HSE06 and twice with dielectric-dependent PBE0, 6 runs (117 atoms): 276 to 575 s each on 16 vCPUs (AMD EPYC).", "melt and quench of the insulator on the channel with PET-MAD, 10 runs (234 atoms): 1,043 to 1,129 s each on 16 vCPUs (AMD EPYC).", "r²SCAN relaxation of the stack in our DFT code, 10 runs (234 atoms): 159 to 394 s each on 16 vCPUs (AMD EPYC, Intel Xeon)."]}